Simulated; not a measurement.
{"series": "cyclo[C(CHO)CHCHCHCH]*, on the clean faces of conductors", "what_changes": "the face", "about": "These values are gathered from the members' own records, and the series may have further members that aren't given here. A pair of members is compared in the methods that have both. The methods disagree on it if two put it in opposite orders, each by more than any stated margin, and it's otherwise too close to tell if one is within that margin. Signs are counted likewise. A percentage is null where the mean size is within the margin. Agreement between methods doesn't show that they're right.", "quantities": [{"quantity": "the energy of H2O(g) + 6 CH4(g) → cyclo[C(CHO)CHCHCHCH]* + 10.5 H2(g), in eV", "methods_and_checks": ["Plane-wave PAW DFT. rev-vdW-DF2 made the structures and vibrations, from starts that learned potentials proposed, and r²SCAN+rVV10, optB88-vdW and RPBE are single points on those structures. optB88-vdW is close kin to rev-vdW-DF2, so their agreement shows little, and RPBE has no dispersion, so it binds large fragments too weakly. A star marks what is adsorbed. Each fragment is alone in its cell on a clean face, where a film that grows is crowded and rough. Energies are electronic, with no zero-point energy unless they say so. Against 9 binding energies of H, O and small molecules on Ru, Rh and Ir, derived from measurements, the mean absolute error was 0.33 eV (29% of the mean size) in rev-vdW-DF2, 0.49 (43%) in r²SCAN+rVV10, 0.33 (29%) in optB88-vdW and 0.29 (25%) in RPBE. In rev-vdW-DF2, all of them were too strong. RPBE's error is mostly that of NH₃ and two alkanes, which it binds too weakly or not at all. In rev-vdW-DF2, 7 differences between them of over 0.2 eV (0.61 on average) were 25% off, and 100% had the right sign. So rev-vdW-DF2 missed our pass mark (0.2 eV and 25%, with differences under 50% off and 85% right in sign). Trends between faces are barely tested. No measured case had a halogen, a precursor or a large ligand, or was on Mo or a compound."], "members": [{"member": "Ir(100)", "rev-vdW-DF2": 4.63, "r²SCAN+rVV10": 5.17, "optB88-vdW": 4.73, "RPBE": 7.22}, {"member": "Rh(100)", "rev-vdW-DF2": 4.66, "r²SCAN+rVV10": 5.19, "optB88-vdW": 4.7, "RPBE": 7.26}], "agreement": {"margin": 0.05, "all methods but RPBE": {"on_each_member's_sign": {"agree": 2, "disagree": 0}, "on_each_pair's_order": {"agree": 0, "disagree": 0, "too_close_to_tell": 1}}, "all methods": {"on_each_member's_sign": {"agree": 2, "disagree": 0}, "on_each_pair's_order": {"agree": 0, "disagree": 0, "too_close_to_tell": 1}}, "r²SCAN+rVV10 against rev-vdW-DF2": {"on_each_member's_sign": {"agree": 2, "disagree": 0}, "on_each_pair's_order": {"agree": 0, "disagree": 0, "too_close_to_tell": 1}, "mean_difference": 0.535, "mean_absolute_difference_as_percent_of_the_mean_size": 11.5, "mean_absolute_difference_in_changes_between_members_as_percent_of_their_mean_size": null}, "optB88-vdW against rev-vdW-DF2": {"on_each_member's_sign": {"agree": 2, "disagree": 0}, "on_each_pair's_order": {"agree": 0, "disagree": 0, "too_close_to_tell": 1}, "mean_difference": 0.07, "mean_absolute_difference_as_percent_of_the_mean_size": 1.5, "mean_absolute_difference_in_changes_between_members_as_percent_of_their_mean_size": null}, "RPBE against rev-vdW-DF2": {"on_each_member's_sign": {"agree": 2, "disagree": 0}, "on_each_pair's_order": {"agree": 0, "disagree": 0, "too_close_to_tell": 1}, "mean_difference": 2.59, "mean_absolute_difference_as_percent_of_the_mean_size": 55.9, "mean_absolute_difference_in_changes_between_members_as_percent_of_their_mean_size": null}}}]}